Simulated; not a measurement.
{"formula": "Ni3RhS6", "space_group": "R3", "property": "magnetocrystalline anisotropy and orbital moments", "method": {"name": "r²SCAN with spin–orbit coupling, in the projected form, by second variation, summed by tetrahedra, without the spins' canting", "program": "dft", "known_error": "On 20 ferromagnetic metals in our tests, given their measured structures and orders, it had the measured easy direction for 16 and the anisotropy constant within a factor of two for 10, but another order can reverse its sign. r²SCAN has no unique form for spins that can tilt. On 60 random magnets with small cells, in the DFT code but with smearing, older PAW data and coarser k-meshes, the spin–orbit part in its multicollinear form, which we trust less, differed from the projected form's by a median of 21%, and had the other sign for 6."}, "notes": ["The anisotropy is for 0 K, and includes the dipolar energy. We haven't tested the orbital moments against measurements.", "An element's sites are numbered as they come in the structure.", "The remaining notes are on the crystal's structure and ground state.", "Without a U, r²SCAN can turn an insulating sulfide or selenide with moments into a metal, as r²SCAN did GaV₄S₈ in our tests, though most such metals had no gap in HSE06 either.", "r²SCAN can give a metal moments that are too large, or that the real one lacks, and can choose the wrong order."], "caution": "The crystal's structure or ground state is in some doubt; see the notes after the results.", "structure": {"cell": {"a": 5.859, "c": 15.548}, "sites": [["Ni", "3a", 0, 0, 0], ["Ni", "3a", 0, 0, 0.198], ["Ni", "3a", 0, 0, 0.5], ["Rh", "3a", 0, 0, 0.6977], ["S", "9b", 0.0043, 0.6962, 0.5972], ["S", "9b", 0.0062, 0.3049, 0.0992]], "relaxed_in": "r²SCAN", "starting_structure": "a calculated one from the Alexandria database"}, "values": {"anisotropy_constant_MJ_per_m3": -0.083, "anisotropy_energy_meV_per_magnetic_atom": -0.027, "easy_plane_at_right_angles_to": "c", "direction_is_clear_of_the_k_point_error": true, "field_that_turns_it_out_of_the_plane_T": 0.92, "spin_magnetisation_T": 0.23, "orbital_moments_μB": {"spins along c": {"Ni1": 0.041, "Ni2": 0.041, "Ni3": 0.038, "Rh": -0.001}, "spins along a": {"Ni1": 0.048, "Ni2": 0.047, "Ni3": 0.042, "Rh": 0.003}}}, "ground_state": {"method": "r²SCAN", "program": "dft", "energy_above_hull_meV_per_atom": 76, "magnetic_order": "ferromagnetic", "kind_of_order_is_decided_in_this_method": false}, "notes_on_the_results": {"notes": ["Spin–orbit coupling is added to the collinear state by second variation. In r²SCAN the spin moments within atomic spheres are Ni1 0.89, Ni2 0.91, Ni3 0.77, Rh 0.05, S1 0.05, S2 0.05 μB.", "The spins lie in the plane at right angles to c. Along c they cost 0.0267 meV per magnetic atom more, so K = −0.083 MJ/m³, to within about 0.024 from the k-points and how they are summed.", "In meV per magnetic atom, the energy along a less that along c is made of −0.0301 from spin–orbit coupling in second variation with smearing, +0.0031 from removing the smearing and +0.0003 from the dipolar fields between the atoms (without a sample's shape). Half the change in each element's spin–orbit energy is Ni −0.0338, Rh −0.0070, S +0.0099. That splits what two elements cause together equally between them, and would add up to the first part if second order were exact.", "Orbital moments are means over a site's atoms, projected on orthogonalised (Löwdin) atomic orbitals, in second variation, and positive where parallel to the atom's spin.", "As a magnet it has no easy axis, and so no magnetic hardness.", "The dipolar part is summed over the spin density of the run without spin–orbit coupling. It leaves out each atom's field on itself, taking an atom to be all the points that lie nearest to it.", "In its projected form, r²SCAN sees the spin density only along the direction that is being tested, so a tilt of the spins away from that direction has no exchange field. Symmetry lets the spins cant when they lie along some of these directions. The projected form leaves out the energy of that canting, which can exceed the whole anisotropy, and reverse its sign.", "The finest k-mesh has 2,744 points. The directions' energies are summed on it by tetrahedra, which have no smearing but converge more slowly with the k-mesh. The density, the spin and orbital moments and the elements' shares have a Gaussian smearing of 0.1 eV. The PAW data and the cutoff, of 528 eV, are the defaults of the DFT code.", "The remaining notes are on the crystal's structure and ground state.", "The magnetic order is undecided, since the lowest states are too close to rank with confidence.", "The Ni ions lie on a symmetry axis and, by a rough count from the net moment, may have their d level partly filled. Uniform strains that split it led to no clearly lower state, but no run started from a Jahn–Teller distortion that alternates from ion to ion. So r²SCAN could have missed a gap that needs such a distortion, or an order of the orbitals or charges."]}, "run_times": {"this_property": ["r²SCAN single point (10 atoms, 7×7×7 k-mesh, spin-polarised): 69 s on 4 vCPUs (Intel Xeon).", "NumPy and SciPy, dipolar sum over the spin density: 8 s on 4 vCPUs (Intel Xeon).", "r²SCAN single point with force-theorem magnetic anisotropy, continued from the converged state (10 atoms, 7×7×7 k-mesh, 14×14×14 k-mesh for the non-self-consistent bands, spin-polarised): 8.7 min on 4 vCPUs (Intel Xeon).", "Together these used 40 vCPU-minutes."]}}